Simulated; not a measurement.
{"formula": "Ni2PtCu2Zn2", "space_group": "C2/m", "property": "plasma frequency and Fermi velocity", "method": {"name": "r²SCAN", "program": "The DFT code and BoltzTraP2 26.3.1", "known_error": "In our tests on 28 metals, its plasma frequencies missed the measured ones by 13% in the median and were mostly too high, most of all in the magnets Fe and FeSn, at 1.7 and 2.6 times the measured."}, "notes": ["BoltzTraP2 interpolated the bands from 5330 irreducible k-points. The sums over the Fermi surface are at 300 K, without spin–orbit coupling. The plasma frequency is Drude's, unscreened. All electrons are taken to have one mean free path λ, which isn't calculated. Correlations that make electrons heavier are left out."], "values": {"plasma_frequency_eV": 5.15, "rms_fermi_velocity_1e5_m_per_s": 4.58, "resistivity_times_mean_free_path_1e-16_ohm_m2": 9.65, "lowest_plasma_frequency_eV": 5.08, "highest_plasma_frequency_eV": 5.26, "resistivity_times_mean_free_path_along_best_axis_1e-16_ohm_m2": 9.25, "resistivity_times_mean_free_path_along_worst_axis_1e-16_ohm_m2": 10.1}, "structure": {"cell": {"a": 8.087, "b": 3.697, "c": 5.787, "beta": 98.29}, "sites": [["Ni", "4i", 0.2827, 0, 0.8482], ["Pt", "2a", 0, 0, 0], ["Cu", "4i", 0.1448, 0, 0.4326], ["Zn", "4i", 0.4222, 0, 0.2796]], "relaxed_in": "r²SCAN", "starting_structure": "a calculated one from the Alexandria database"}, "ground_state": {"method": "r²SCAN", "program": "dft", "energy_above_hull_meV_per_atom": 88, "magnetic_order": "none"}, "notes_on_the_results": {"notes": ["The plasma frequency is 5.26 eV at 4° from c, 5.09 along b and 5.08 at 4° from the normal to the bc plane, with a root mean square of 5.15. On their own k-mesh, these sums have 0.59 states per eV and atom at the Fermi level.", "The resistivity times λ is 9.25 × 10⁻¹⁶ Ω m² at 7° from a, 9.60 at 7° from the normal to the ab plane and 10.1 along b, with a harmonic mean of 9.65."]}, "run_times": {"this_property": ["r²SCAN single point with band energies, 11 runs (7 atoms, 576 k-points): from 11 s (bands at 320 k-points) to 18 s (bands at 1,333 k-points) on 16 vCPUs, summing to 2.7 min.", "BoltzTraP2, band interpolation and Boltzmann transport, 3 runs (7 atoms, 5 bands): from 15 s (239 irreducible k-points) to 26 s (1,796 irreducible k-points) on 4 vCPUs (AMD EPYC), summing to 58 s.", "BoltzTraP2, band interpolation and Boltzmann transport (7 atoms, 5 bands, 5,330 irreducible k-points): 85 s on 32 vCPUs (AMD EPYC).", "Together these used 93 vCPU-minutes."]}}